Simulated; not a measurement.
{"formula": "AuSb(PO4)2", "space_group": "C2/m", "property": "effective masses", "method": {"name": "r²SCAN without spin–orbit coupling or phonons, as the bare bands' conductivity masses, averaged over each edge's carriers at 300 K", "program": "The DFT code and BoltzTraP2 26.3.1", "known_error": "We have no test on bands as narrow as its holes', whose masses depend strongly on the functional, and whose real carriers often hop as small polarons, while in our tests the electrons' masses of 12 semiconductors were 8% off HSE06's."}, "notes": ["A carrier's mass is the harmonic mean over directions.", "The distance to the next band is the least at one k-point, among the states within 0.1 eV of the edge.", "Spin–orbit coupling on its heavy atoms can change the masses markedly.", "Values are capped at 50 mₑ. A heavier mass is only rough, and the interpolation's noise can make it far too light.", "Coordinates of k are in the reciprocal axes of the conventional cell.", "The remaining notes are on the crystal's structure and ground state.", "In our tests on compounds of Rh, Ir, Pd, Pt or Au with oxygen or a halogen, the gap in r²SCAN was typically 30 to 50% narrower than HSE06's, which may itself be too wide.", "With spin–orbit coupling a gap in r²SCAN is usually too narrow, so it needn't be nearer the real one than the gap without."], "caution": "Some of these results are doubtful; see the notes after them.", "values": {"electron_mass_mₑ": 0.67, "electron_masses_by_direction_mₑ": {"along b": 0.48, "at 2° from [101]": 0.52, "along [10−1]": 2.0}, "electron_density_of_states_mass_mₑ": 0.79, "effective_density_of_conduction_states_at_300_K_per_cm3": 1.8e+19, "conduction_bottom_at": "Γ", "distance_to_the_next_conduction_band_eV": 2.81, "hole_mass_mₑ": 11, "hole_masses_by_direction_mₑ": {"along b": 5.5, "along [101]": 11, "at 2° from [10−1]": "over 50"}, "hole_density_of_states_mass_mₑ": 17, "effective_density_of_valence_states_at_300_K_per_cm3": 1.7e+21, "valence_top_at": "zone-boundary point k = (0.5, 0.5, 0)", "distance_to_the_next_valence_band_eV": 0.02}, "structure": {"cell": {"a": 8.319, "b": 5.212, "c": 8.458, "beta": 100.99}, "sites": [["Au", "2a", 0, 0, 0], ["Sb", "2c", 0, 0, 0.5], ["P", "4i", 0.3169, 0, 0.3076], ["O", "4i", 0.2174, 0, 0.4446], ["O", "4i", 0.2245, 0, 0.1393], ["O", "8j", 0.0688, 0.2614, 0.6654]], "relaxed_in": "r²SCAN", "starting_structure": "a calculated one from the Alexandria database"}, "ground_state": {"method": "r²SCAN", "program": "dft", "energy_above_hull_meV_per_atom": 30, "magnetic_order": "none"}, "notes_on_the_results": {"notes": ["Holes, whose edge lies at the zone-boundary point k = (0.5, 0.5, 0): 5.50 mₑ along b, 11.4 along [101] and 96 at 2° from [10−1], with a harmonic mean of 10.7. Their density-of-states mass, with all bands and valleys, is 16.8 mₑ. At the edge's own wavevector, the next band lies 0.26 eV lower. Among the states within 0.1 eV of the edge, that vertical distance falls to about 0.02 eV.", "HSE06 puts the valence top near k = (0.3, 0.51, 0.3), so the holes' masses may differ from these."]}, "run_times": {"this_property": ["r²SCAN single point with band energies, 2 runs (12 atoms, 63 k-points): 9 s (bands at 1 k-point) and 16 s (bands at 85 k-points) on 4 vCPUs (AMD EPYC).", "r²SCAN single point with band energies, 4 runs (12 atoms, 63 k-points): from 11 s to 13 s (both of those: bands at 320 k-points) on 16 vCPUs (AMD EPYC), summing to 49 s.", "BoltzTraP2, band interpolation and Boltzmann transport (12 atoms, 4 bands, 584 irreducible k-points): 7 s on 4 vCPUs (AMD EPYC).", "Together these used 15 vCPU-minutes."]}}